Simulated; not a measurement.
{"material": "amorphous Al₀.₈Ca₀.₂O₁.₂N₀.₁₃ on GaN", "family": "amorphous insulators on GaN and silicon carbide", "design": {"channel": "GaN", "host": "Al", "guest": "Ca", "share": 0.2, "nitrogen": 0.1}, "what": "one cell of amorphous Al₀.₈Ca₀.₂O₁.₂N₀.₁₃", "formula": "Al43Ca11N7O65", "method": "Quenched from the melt with the learned potential PET-MAD, which also gave the vibrations, and relaxed with its cell in r²SCAN (our DFT code). The gap with vibrations is from one snapshot, so its difference from the gap at rest is noisy. A gap is at Γ. It passes over one filled level for every 20 anions, and up to as many empty ones that are spread over fewer than ten atoms. The optical permittivity is from r²SCAN in VASP.", "check_against_measurements": {"summary": "Barriers for holes were compared with 18 photoemission values from three groups, mostly of simple oxides on GaN. A change of insulator within one group's values was 0.63 eV off, against 1.03 eV for predicting no change, but among the metal oxides alone it was hardly better than predicting no change. Barriers for electrons failed the same check (1.6 eV off, no better than no change), and oxynitrides, the interface's own dipole and the other properties are unchecked.", "properties": {"barrier for holes": {"bar": "missed, with an error in a change of 0.63 eV, where 0.5 was allowed and predicting no change gives 1.03", "least_change_taken_as_resolved": "0.65 eV"}}, "failed": {"barrier for electrons": "an error in a change of 1.63 eV, against a bar of 0.50 and 1.60 for predicting no change"}}, "known_limit": "Against 12 measured cases on GaN and SiC, ten of this method's conduction edges were within about 0.8 eV, as often high as low. MgO's was about 3 eV too low, and that of an oxide of Al and Ti 1.5 eV too high. So a change in the barrier for electrons between insulators was no better than predicting none.", "caveats": ["By our own rule, a cell is partly crystallised if its cations' strongest Bragg peak is over half a perfect crystal's. Glassy ones have 0.15 to 0.4 of it, and some lie between.", "The hybrid's gaps of these glasses can miss those of real films by about 2 eV either way. Silica's is 9.9 eV against a measured 8.9 (Afanas'ev and Stesmans, 2000), and MgO's barriers on GaN are 2.3 eV for holes and 0.1 for electrons, against a measured 1.2 and 2.8 (Supardan and colleagues, 2019)."], "quench_ps": 13.8, "partly_crystallised": false, "gap_ev": {"r2scan": 3.996, "hse06": 4.947, "dielectric_dependent_pbe0": 6.677, "dielectric_dependent_pbe0_with_vibrations": 6.031}, "cations": {"Al": {"anions_around": 4.163, "median_bond_angstrom": 1.787}, "Ca": {"anions_around": 5.545, "median_bond_angstrom": 2.424}}, "largest_force_left_ev_angstrom": 0.053, "structure_from_learned_potential": {"lattice_angstrom": [[11.816, 0.0, 0.0], [0.0, 11.816, 0.0], [0.0, 0.0, 11.816]], "sites_fractional": [["Al", 0.8688, 0.5959, 0.5405], ["Al", 0.9029, 0.1752, 0.8866], ["O", 0.5727, 0.3961, 0.6545], ["O", 0.189, 0.4211, 0.4549], ["Al", 0.7042, 0.4603, 0.3291], ["Al", 0.0333, 0.1936, 0.5551], ["O", 0.6614, 0.0984, 0.8583], ["Al", 0.7109, 0.7598, 0.9978], ["Ca", 0.3175, 0.7831, 0.3584], ["O", 0.7436, 0.9118, 0.7], ["O", 0.9595, 0.0849, 0.6237], ["N", 0.2511, 0.4904, 0.982], ["Al", 0.2775, 0.3967, 0.0936], ["O", 0.4327, 0.6081, 0.0908], ["Al", 0.0394, 0.4252, 0.4664], ["O", 0.2849, 0.1584, 0.9054], ["Al", 0.585, 0.1029, 0.9839], ["O", 0.1538, 0.8515, 0.2521], ["Al", 0.8122, 0.8188, 0.4045], ["O", 0.4709, 0.6843, 0.3058], ["O", 0.6599, 0.6998, 0.874], ["O", 0.3657, 0.4634, 0.7889], ["Al", 0.6183, 0.3989, 0.0707], ["O", 0.3453, 0.9803, 0.3581], ["N", 0.5466, 0.9274, 0.5281], ["O", 0.6213, 0.5188, 0.4446], ["O", 0.4669, 0.1602, 0.4561], ["Ca", 0.7811, 0.7206, 0.7266], ["Al", 0.7418, 0.1669, 0.119], ["Ca", 0.1499, 0.0232, 0.3706], ["O", 0.3455, 0.8081, 0.5576], ["Al", 0.8838, 0.2757, 0.3428], ["O", 0.3615, 0.0291, 0.688], ["O", 0.2275, 0.4812, 0.213], ["O", 0.1962, 0.2805, 0.1466], ["Al", 0.8672, 0.9746, 0.02], ["Al", 0.4845, 0.0154, 0.4202], ["O", 0.1554, 0.9461, 0.5598], ["O", 0.7504, 0.4511, 0.0264], ["Al", 0.1775, 0.3674, 0.307], ["O", 0.4729, 0.2358, 0.7713], ["O", 0.7857, 0.7129, 0.5039], ["Al", 0.9661, 0.5106, 0.2756], ["Al", 0.4028, 0.1154, 0.8087], ["Al", 0.0745, 0.7474, 0.3253], ["O", 0.0407, 0.2166, 0.9264], ["O", 0.1482, 0.772, 0.7084], ["Al", 0.984, 0.7457, 0.9871], ["O", 0.8178, 0.5266, 0.2506], ["Al", 0.3351, 0.2249, 0.4769], ["O", 0.9319, 0.7972, 0.3161], ["Al", 0.7485, 0.9847, 0.8264], ["O", 0.1496, 0.7378, 0.4505], ["O", 0.6362, 0.2451, 0.0383], ["N", 0.9872, 0.8824, 0.063], ["O", 0.3497, 0.3333, 0.5826], ["Ca", 0.5848, 0.7245, 0.4558], ["O", 0.1426, 0.0794, 0.7558], ["Al", 0.198, 0.8033, 0.575], ["O", 0.225, 0.9409, 0.02], ["Al", 0.6359, 0.5189, 0.5982], ["O", 0.837, 0.2824, 0.8151], ["O", 0.4207, 0.6619, 0.8742], ["O", 0.1925, 0.323, 0.7604], ["Al", 0.4168, 0.5316, 0.9465], ["Al", 0.488, 0.726, 0.1622], ["O", 0.7185, 0.1167, 0.5637], ["Al", 0.1172, 0.9369, 0.1279], ["Al", 0.4385, 0.8962, 0.6374], ["O", 0.6956, 0.8198, 0.3176], ["O", 0.7817, 0.5076, 0.6254], ["Ca", 0.6236, 0.2677, 0.5116], ["O", 0.3898, 0.8406, 0.1556], ["O", 0.2929, 0.2625, 0.337], ["O", 0.3625, 0.0906, 0.1449], ["O", 0.0666, 0.6227, 0.2479], ["N", 0.0167, 0.3623, 0.3181], ["O", 0.115, 0.684, 0.0245], ["O", 0.955, 0.5432, 0.4331], ["O", 0.9631, 0.7501, 0.8414], ["O", 0.8053, 0.9361, 0.164], ["O", 0.4048, 0.3363, 0.1433], ["Ca", 0.2941, 0.7563, 0.983], ["Al", 0.5327, 0.7089, 0.7905], ["O", 0.4538, 0.0472, 0.938], ["Al", 0.1229, 0.5622, 0.1095], ["Al", 0.8405, 0.5401, 0.0961], ["Al", 0.1928, 0.3345, 0.6013], ["O", 0.951, 0.6378, 0.6524], ["O", 0.0995, 0.0675, 0.1949], ["O", 0.7571, 0.8952, 0.9471], ["Ca", 0.4389, 0.4993, 0.2608], ["Al", 0.3166, 0.0525, 0.0052], ["O", 0.6089, 0.4287, 0.2189], ["O", 0.8932, 0.0269, 0.8533], ["O", 0.7661, 0.3441, 0.4025], ["O", 0.9393, 0.1647, 0.4302], ["O", 0.6121, 0.7961, 0.1091], ["O", 0.4952, 0.8469, 0.76], ["O", 0.1032, 0.535, 0.789], ["Ca", 0.0192, 0.9361, 0.7356], ["Ca", 0.9342, 0.426, 0.739], ["Al", 0.2208, 0.0556, 0.634], ["Al", 0.1565, 0.1986, 0.8397], ["O", 0.5433, 0.9832, 0.2827], ["N", 0.1952, 0.1763, 0.5366], ["Al", 0.0542, 0.6686, 0.7512], ["N", 0.0305, 0.3418, 0.5927], ["Al", 0.4338, 0.3635, 0.705], ["O", 0.8114, 0.944, 0.4826], ["Al", 0.6598, 0.916, 0.2031], ["Al", 0.684, 0.9688, 0.5763], ["Al", 0.8881, 0.8133, 0.1708], ["Al", 0.8556, 0.0794, 0.5215], ["N", 0.8459, 0.6968, 0.0661], ["O", 0.5294, 0.4349, 0.9576], ["O", 0.6429, 0.0491, 0.1091], ["O", 0.9861, 0.4889, 0.112], ["O", 0.8552, 0.1282, 0.0281], ["Al", 0.3266, 0.2237, 0.1974], ["O", 0.5874, 0.6471, 0.6577], ["Ca", 0.0154, 0.2219, 0.1236], ["O", 0.8284, 0.2203, 0.2207], ["Al", 0.2219, 0.4589, 0.8328], ["Al", 0.4079, 0.97, 0.221], ["Ca", 0.6526, 0.3108, 0.837]]}, "structure_after_r2scan": {"lattice_angstrom": [[11.827, 0.042, 0.062], [0.042, 11.86, -0.081], [0.062, -0.081, 11.699]], "sites_fractional": [["Al", 0.8675, 0.595, 0.5397], ["Al", 0.903, 0.1747, 0.8872], ["O", 0.5708, 0.3976, 0.6534], ["O", 0.1865, 0.4205, 0.4589], ["Al", 0.7048, 0.4605, 0.3284], ["Al", 0.0325, 0.1928, 0.5561], ["O", 0.6623, 0.0983, 0.8572], ["Al", 0.7125, 0.7611, 0.9972], ["Ca", 0.3178, 0.7839, 0.357], ["O", 0.7436, 0.9102, 0.6992], ["O", 0.9597, 0.083, 0.6219], ["N", 0.2462, 0.4911, 0.9864], ["Al", 0.278, 0.3948, 0.0946], ["O", 0.433, 0.6076, 0.0898], ["Al", 0.0371, 0.4239, 0.4681], ["O", 0.2842, 0.1587, 0.906], ["Al", 0.5855, 0.1047, 0.9843], ["O", 0.1539, 0.8506, 0.2505], ["Al", 0.8123, 0.8173, 0.4044], ["O", 0.4722, 0.685, 0.305], ["O", 0.6587, 0.7012, 0.8738], ["O", 0.3641, 0.4619, 0.7937], ["Al", 0.6198, 0.4001, 0.0681], ["O", 0.345, 0.981, 0.3607], ["N", 0.5468, 0.9278, 0.5299], ["O", 0.6216, 0.522, 0.4439], ["O", 0.4677, 0.1602, 0.4574], ["Ca", 0.781, 0.7207, 0.7264], ["Al", 0.7412, 0.168, 0.1203], ["Ca", 0.1487, 0.0221, 0.3714], ["O", 0.3473, 0.8072, 0.5575], ["Al", 0.8842, 0.2773, 0.3446], ["O", 0.3607, 0.03, 0.6876], ["O", 0.2307, 0.4789, 0.2168], ["O", 0.1988, 0.2783, 0.1465], ["Al", 0.868, 0.9751, 0.0205], ["Al", 0.484, 0.0151, 0.4227], ["O", 0.1567, 0.9445, 0.5606], ["O", 0.7509, 0.4542, 0.0236], ["Al", 0.1799, 0.3676, 0.3091], ["O", 0.4732, 0.236, 0.7698], ["O", 0.7866, 0.7134, 0.5052], ["Al", 0.9684, 0.5093, 0.2725], ["Al", 0.4037, 0.1167, 0.8081], ["Al", 0.0759, 0.7456, 0.3231], ["O", 0.0391, 0.2172, 0.9291], ["O", 0.1475, 0.7708, 0.7084], ["Al", 0.9839, 0.7457, 0.9854], ["O", 0.819, 0.5256, 0.25], ["Al", 0.335, 0.2246, 0.4777], ["O", 0.9333, 0.7962, 0.3157], ["Al", 0.7498, 0.9842, 0.8264], ["O", 0.1509, 0.7375, 0.449], ["O", 0.638, 0.2464, 0.0375], ["N", 0.9876, 0.8827, 0.0617], ["O", 0.3471, 0.3329, 0.585], ["Ca", 0.5846, 0.7246, 0.4551], ["O", 0.1406, 0.0803, 0.7565], ["Al", 0.2, 0.8023, 0.5748], ["O", 0.2265, 0.941, 0.0186], ["Al", 0.634, 0.5202, 0.5984], ["O", 0.8377, 0.2812, 0.8153], ["O", 0.4193, 0.661, 0.8735], ["O", 0.1902, 0.3231, 0.7632], ["Al", 0.417, 0.5307, 0.944], ["Al", 0.4885, 0.726, 0.1605], ["O", 0.7182, 0.1164, 0.5651], ["Al", 0.1173, 0.9363, 0.1272], ["Al", 0.4382, 0.8956, 0.6391], ["O", 0.6968, 0.8187, 0.317], ["O", 0.7793, 0.5101, 0.6267], ["Ca", 0.6244, 0.2661, 0.5123], ["O", 0.3893, 0.8398, 0.1563], ["O", 0.296, 0.2645, 0.338], ["O", 0.363, 0.0895, 0.1461], ["O", 0.0681, 0.6207, 0.2446], ["N", 0.018, 0.3614, 0.3171], ["O", 0.1146, 0.6839, 0.0207], ["O", 0.9549, 0.5418, 0.4317], ["O", 0.9603, 0.7493, 0.8391], ["O", 0.8051, 0.9375, 0.1659], ["O", 0.4068, 0.3356, 0.1399], ["Ca", 0.2937, 0.7566, 0.9826], ["Al", 0.5314, 0.7113, 0.7917], ["O", 0.4547, 0.0502, 0.9375], ["Al", 0.1248, 0.5602, 0.1023], ["Al", 0.8412, 0.5415, 0.0948], ["Al", 0.1898, 0.3348, 0.6024], ["O", 0.9525, 0.6337, 0.6505], ["O", 0.1, 0.0666, 0.1961], ["O", 0.7585, 0.8956, 0.9471], ["Ca", 0.4384, 0.5012, 0.2594], ["Al", 0.3166, 0.0529, 0.0051], ["O", 0.6096, 0.4289, 0.2182], ["O", 0.8937, 0.0265, 0.8527], ["O", 0.7664, 0.3472, 0.4051], ["O", 0.9385, 0.1659, 0.4302], ["O", 0.6116, 0.7973, 0.1085], ["O", 0.4914, 0.8486, 0.764], ["O", 0.1028, 0.5351, 0.7887], ["Ca", 0.0197, 0.9358, 0.7337], ["Ca", 0.9313, 0.4271, 0.7424], ["Al", 0.2201, 0.0557, 0.634], ["Al", 0.1558, 0.1993, 0.8417], ["O", 0.5427, 0.9818, 0.2834], ["N", 0.1944, 0.1758, 0.5366], ["Al", 0.054, 0.6674, 0.7493], ["N", 0.0277, 0.3404, 0.5942], ["Al", 0.4331, 0.3634, 0.7059], ["O", 0.8114, 0.9441, 0.481], ["Al", 0.66, 0.9161, 0.2039], ["Al", 0.6839, 0.9694, 0.5769], ["Al", 0.8879, 0.8147, 0.1709], ["Al", 0.8554, 0.079, 0.5203], ["N", 0.8463, 0.6978, 0.0655], ["O", 0.5308, 0.4347, 0.9547], ["O", 0.6429, 0.0515, 0.1099], ["O", 0.9868, 0.4882, 0.1073], ["O", 0.8556, 0.1277, 0.0293], ["Al", 0.3302, 0.2246, 0.197], ["O", 0.5844, 0.6487, 0.6575], ["Ca", 0.0169, 0.2211, 0.1264], ["O", 0.8272, 0.2221, 0.2225], ["Al", 0.2193, 0.4586, 0.8354], ["Al", 0.4077, 0.9697, 0.2218], ["Ca", 0.6532, 0.3085, 0.8341]]}, "run_times": ["r²SCAN and HSE06 on the channel's crystal in our DFT code (4 atoms): 11 s on 16 vCPUs (Intel Xeon).", "melt, quench and vibrations of the glass with PET-MAD, 6 runs (126 atoms): 2,311 to 3,061 s each on 4 vCPUs (AMD EPYC).", "r²SCAN relaxation of the glass in our DFT code, 6 runs (126 atoms): 207 to 942 s each on 16 vCPUs (Intel Xeon).", "levels of the glass in our DFT code, once with HSE06 and twice with dielectric-dependent PBE0, 6 runs (126 atoms): 254 to 383 s each on 16 vCPUs (Intel Xeon).", "melt and quench of the insulator on the channel with PET-MAD, 10 runs (305 atoms): 667 to 3,592 s each on 16 vCPUs (AMD EPYC, Intel Xeon).", "r²SCAN relaxation of the stack in our DFT code, 10 runs (395 atoms): 414 to 1,340 s each on 16 vCPUs (Intel Xeon)."]}